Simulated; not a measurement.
{"formula": "Fr3CaMn2F9", "space_group": "P-3m1", "property": "effective masses", "method": {"name": "r²SCAN+U without spin–orbit coupling or phonons, as the bare bands' conductivity masses, averaged over each edge's carriers at 300 K", "program": "The DFT code and BoltzTraP2 26.3.1"}, "notes": ["A carrier's mass is the harmonic mean over directions.", "The distance to the next band is the least at one k-point, among the states within 0.1 eV of the edge.", "The moments are held in their order, which a real crystal may have lost at 300 K. Another order, even of nearly the same energy, can halve or double a heavy mass.", "Values are capped at 50 mₑ. A heavier mass is only rough, and the interpolation's noise can make it far too light.", "These masses can depend strongly on the U, and with the same U two codes differed by a quarter in one of our tests. Real carriers in such a crystal may hop as small polarons, which are left out.", "The remaining notes are on the crystal's structure and ground state.", "Nearly all the compounds of Fr from which the hull is built are copies of like elements' compounds, so a missing competing phase is likelier than usual.", "In our tests on five chlorides and bromides, the gap in r²SCAN with a U was up to 1.5 eV too narrow. We have tested no fluoride, whose gap may be several eV too narrow.", "r²SCAN+U can choose the wrong magnetic order, or give one to a crystal that really has none."], "caution": "Some of these results are doubtful; see the notes after them.", "structure": {"cell": {"a": 6.276, "c": 7.687}, "sites": [["Fr", "1a", 0, 0, 0], ["Fr", "2d", "1/3", "2/3", 0.3305], ["Ca", "1b", 0, 0, 0.5], ["Mn", "2d", "1/3", "2/3", 0.8375], ["F", "3e", 0.5, 0, 0], ["F", "6i", 0.1721, 0.8279, 0.6732]], "relaxed_in": "r²SCAN+U (U = 1.7 eV on Mn)", "starting_structure": "a guess, made by putting other elements into another crystal's structure, with its cell estimated from like compounds, by learned potentials and a fit to DFT's volumes"}, "values": {"electron_mass_mₑ": 0.41, "electron_density_of_states_mass_mₑ": 0.4, "effective_density_of_conduction_states_at_300_K_per_cm3": 6.5e+18, "conduction_bottom_at": "Γ", "distance_to_the_next_conduction_band_of_its_spin_eV": 0.85, "hole_mass_mₑ": "over 50", "hole_masses_by_direction_mₑ": {"in the ab plane": "over 50", "along c": "over 50"}, "hole_density_of_states_mass_mₑ": 41, "effective_density_of_valence_states_at_300_K_per_cm3": 6.5e+21, "valence_top_at": "A", "distance_to_the_next_valence_band_of_its_spin_eV": 0.0}, "ground_state": {"method": "r²SCAN+U", "program": "dft", "energy_above_hull_meV_per_atom": 9, "magnetic_order": "antiferromagnetic"}, "notes_on_the_results": {"notes": ["Holes, whose edge lies at A: 69 mₑ in the ab plane and 390 along c, with a harmonic mean of 95. Their density-of-states mass, with all bands and valleys, is 40.6 mₑ. Two bands of one spin meet at the edge, to within 5 meV.", "The remaining notes are on the crystal's structure and ground state.", "In rougher runs, whose k-points may differ, another magnetic order lies only 2.7 meV per Mn above the one that is given, and has a gap in r²SCAN+U that is about 0.3 eV narrower."], "on_the_method": {"known_error": "We have no test on magnets or on bands as narrow as its holes', whose masses depend strongly on the functional and the U, and whose real carriers often hop as small polarons."}}, "run_times": {"this_property": ["r²SCAN+U single point with band energies, 5 runs (15 atoms, 144 k-points, spin-polarised): from 42 s (bands at 38 k-points) to 2.1 min (bands at 320 k-points) on 16 vCPUs, summing to 7.2 min.", "r²SCAN+U single point with band energies (15 atoms, 144 k-points, bands at 1 k-point, spin-polarised): 1.9 min on 4 vCPUs (Intel Xeon).", "BoltzTraP2, band interpolation and Boltzmann transport (15 atoms, 6 bands, 128 irreducible k-points): 6 s on 4 vCPUs (AMD EPYC).", "Together these used 2.1 vCPU-hours."]}}